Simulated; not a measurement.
{"formula": "ZrTiS6", "space_group": "Pm", "property": "phonon spectrum", "method": {"name": "harmonic phonons by finite displacements in r²SCAN+rVV10", "program": "The DFT code for the forces and phonopy 4.13 for the interpolation, with our own scripts for the force constants and sums", "known_error": "In our tests of r²SCAN on insulators without moments, the highest optical frequency at Γ, without any longitudinal shift, was typically 1.3% from the measured one (91 crystals) and the entropy at 298 K 1.2% (62), with nine in ten within about 6 and 4%, but one soft polar mode was 30% too low."}, "notes": ["The force constants are from frozen waves at 8 distinct wavevectors, on a superlattice that is at least 7 Å across.", "The LO–TO splitting is from Born charges and ε∞ found by perturbation theory with r²SCAN.", "The optical frequencies at Γ are without the shift of the longitudinal modes.", "The sums over the modes are given whether or not the crystal survives to each temperature, and leave out anharmonicity and thermal expansion.", "An instability between the calculated wavevectors could be missed, as could a weak one to a uniform strain.", "The Debye temperature is that of a Debye spectrum with the same mean frequency, and can lie far from the usual one, which rests on the sound waves.", "The dispersion's lines are in the reciprocal axes of the conventional cell, and run from Γ up to the wave that doubles the primitive cell. A point with * is interpolated, which is least sure for the lowest branches, and can make a real mode imaginary. At ζ = 0 the longitudinal modes have their shift for that direction. On a superlattice under 10 Å across, a low mode with * can be off by half or more, as one was in our test of HfVGe.", "Wavevectors q are in the reciprocal axes of the conventional cell."], "caution": "Some of these results are doubtful; see the notes after them.", "structure": {"cell": {"a": 5.079, "b": 3.523, "c": 8.921, "beta": 97.37}, "sites": [["Zr", "1a", 0, 0, 0], ["Ti", "1b", 0.4313, 0.5, 0.6927], ["S", "1a", 0.1923, 0, 0.528], ["S", "1a", 0.476, 0, 0.8923], ["S", "1a", 0.5917, 0, 0.5251], ["S", "1b", 0.248, 0.5, 0.1791], ["S", "1b", 0.8409, 0.5, 0.1833], ["S", "1b", 0.9517, 0.5, 0.7878]], "relaxed_in": "r²SCAN+rVV10", "starting_structure": "a calculated one from the Materials Project"}, "values": {"has_imaginary_modes": false, "highest_frequency_cm-1": 578, "optical_frequencies_at_gamma_cm-1": [67, 83, 100, 107, 124, 140, 164, 209, 215, 231, 247, 256, 284, 287, 292, 296, 330, 340, 375, 529, 573], "highest_longitudinal_frequency_at_gamma_cm-1": 575, "frequencies_at_zone_boundary_cm-1": {"q = (0, 0, 1/2)": [22, 31, 51, 67, 76, 101, 105, 123, 140, 151, 210, 216, 231, 246, 256, 284, 290, 293, 296, 330, 339, 384, 532, 575], "q = (0, 1/2, 0)": [67, 96, 118, 126, 144, 149, 190, 195, 208, 213, 247, 260, 261, 261, 272, 275, 288, 288, 310, 316, 341, 344, 520, 560], "q = (0, 1/2, 1/2)": [67, 96, 119, 126, 147, 149, 186, 194, 208, 214, 246, 260, 261, 264, 272, 273, 288, 288, 310, 316, 341, 344, 520, 560], "q = (1/2, 0, 0)": [71, 84, 87, 95, 101, 133, 144, 154, 162, 167, 208, 227, 237, 244, 252, 270, 281, 296, 315, 330, 356, 359, 538, 578], "q = (1/2, 0, 1/2)": [72, 82, 87, 94, 98, 138, 149, 152, 160, 167, 208, 227, 238, 244, 252, 271, 280, 293, 314, 330, 356, 360, 538, 578], "q = (1/2, 1/2, 0)": [120, 135, 157, 160, 160, 166, 179, 190, 203, 220, 255, 256, 264, 271, 273, 282, 284, 294, 308, 336, 337, 338, 528, 566], "q = (1/2, 1/2, 1/2)": [120, 134, 157, 158, 158, 166, 182, 192, 204, 220, 255, 256, 262, 272, 273, 282, 285, 293, 308, 336, 336, 338, 528, 566]}, "dispersion_cm-1": {"(ζ, 0, 0)": {"ζ = 0": [0, 0, 0, 67, 83, 100, 107, 124, 140, 164, 209, 226, 231, 247, 256, 284, 287, 293, 303, 340, 342, 376, 529, 573], "ζ = 1/8*": [20, 23, 46, 70, 95, 105, 108, 128, 144, 162, 208, 227, 230, 247, 256, 281, 290, 293, 302, 339, 342, 374, 531, 573], "ζ = 1/4*": [45, 45, 77, 84, 102, 118, 124, 136, 154, 158, 208, 229, 230, 246, 254, 279, 288, 297, 302, 336, 345, 371, 534, 575], "ζ = 3/8*": [63, 69, 84, 98, 103, 129, 138, 148, 160, 164, 208, 228, 234, 245, 253, 274, 283, 296, 311, 332, 351, 365, 537, 577], "ζ = 1/2": [71, 84, 87, 95, 101, 133, 144, 154, 162, 167, 208, 227, 237, 244, 252, 270, 281, 296, 315, 330, 356, 359, 538, 578]}, "(0, ζ, 0)": {"ζ = 0": [0, 0, 0, 67, 83, 100, 107, 124, 140, 164, 209, 215, 231, 248, 283, 287, 292, 296, 330, 340, 342, 375, 529, 573], "ζ = 1/8*": [24, 35, 75, 88, 90, 101, 132, 133, 158, 166, 219, 221, 237, 261, 279, 286, 289, 293, 328, 330, 349, 368, 528, 570], "ζ = 1/4*": [63, 74, 84, 96, 111, 144, 164, 167, 170, 206, 233, 237, 249, 266, 275, 278, 282, 295, 315, 322, 350, 354, 524, 566], "ζ = 3/8*": [69, 97, 106, 111, 134, 141, 183, 196, 201, 223, 244, 250, 257, 264, 269, 272, 283, 294, 308, 318, 343, 348, 521, 562], "ζ = 1/2": [67, 96, 118, 126, 144, 149, 190, 195, 208, 213, 247, 260, 261, 261, 272, 275, 288, 288, 310, 316, 341, 344, 520, 560]}, "(0, 0, ζ)": {"ζ = 0": [0, 0, 0, 67, 83, 100, 107, 124, 140, 164, 209, 215, 231, 247, 256, 284, 288, 292, 296, 330, 340, 384, 532, 575], "ζ = 1/8*": [8, 11, 18, 67, 82, 100, 106, 124, 140, 162, 209, 215, 231, 247, 256, 284, 288, 292, 296, 330, 340, 384, 532, 575], "ζ = 1/4*": [15, 21, 35, 67, 79, 102, 104, 123, 140, 158, 209, 215, 231, 247, 256, 284, 289, 292, 296, 330, 340, 384, 532, 575], "ζ = 3/8*": [20, 28, 46, 67, 77, 102, 104, 123, 140, 153, 210, 216, 231, 246, 256, 284, 290, 293, 296, 330, 340, 384, 532, 575], "ζ = 1/2": [22, 31, 51, 67, 76, 101, 105, 123, 140, 151, 210, 216, 231, 246, 256, 284, 290, 293, 296, 330, 339, 384, 532, 575]}}, "density_of_states": {"bin_width_cm-1": 40, "percent_of_modes": [1, 4, 11, 15, 7, 10, 17, 15, 11, 1, 0, 0, 0, 4, 4]}, "mean_frequency_cm-1": 246, "mean_frequency_by_element_cm-1": {"Zr": 199, "Ti": 242, "S": 254}, "debye_temperature_of_the_mean_frequency_K": 472, "widest_gap_cm-1": 136, "branch_groups": [{"branches": 22, "range_cm-1": [0, 384], "kinetic_energy_percent": {"S": 73, "Ti": 14, "Zr": 14}}, {"branches": 1, "range_cm-1": [520, 538], "kinetic_energy_percent": {"S": 99}}, {"branches": 1, "range_cm-1": [560, 578], "kinetic_energy_percent": {"S": 99}}], "zero_point_energy_meV_per_atom": 45.7, "vibrational_free_energy_meV_per_atom": {"50 K": 45, "100 K": 43, "200 K": 30, "298 K": 8, "600 K": -100, "1000 K": -302}, "vibrational_entropy_J_per_K_mol_atoms": {"50 K": 1.8, "100 K": 6.8, "200 K": 17.5, "298 K": 25.7, "600 K": 41.9, "1000 K": 54.4}, "isochoric_heat_capacity_J_per_K_mol_atoms": {"50 K": 4.0, "100 K": 11.3, "200 K": 19.0, "298 K": 21.8, "600 K": 24.1, "1000 K": 24.6}, "isochoric_specific_heat_at_298_K_J_per_g_K": 0.527, "mean_on_site_force_constant_N_per_m": {"Zr": 260, "Ti": 188, "S": 154}, "rms_displacement_along_one_axis_at_298_K_Å": {"Zr": 0.079, "Ti": 0.085, "S": 0.1}, "rms_displacement_along_one_axis_at_0_K_Å": {"Zr": 0.036, "Ti": 0.043, "S": 0.053}, "rms_displacement_by_axis_at_298_K_Å": {"Zr": {"a": 0.086, "b": 0.064, "c": 0.085}, "Ti": {"a": 0.095, "b": 0.07, "c": 0.086}, "S": {"a": 0.097, "b": 0.102, "c": 0.102}}}, "ground_state": {"method": "r²SCAN+rVV10", "program": "dft", "energy_above_hull_meV_per_atom": 17, "magnetic_order": "none"}, "notes_on_the_results": {"notes": ["The zone's boundary is listed only where a wave doubles the cell. The softest mode there has 56% of its kinetic energy on S, 29% on Zr and 15% on Ti, and moves the atoms mostly along a.", "The displacements are rough, since they rest on long waves that slide layers, chains or molecules past one another.", "The remaining notes are on the crystal's structure and ground state.", "At its size, the gap in r²SCAN+rVV10 is typically 20 to 40% too narrow, by our tests, and can be under half the real one."]}, "run_times": {"this_property": ["r²SCAN+rVV10 single point, 129 runs: from 11 s (8 atoms, 384 k-points) to 26 s (16 atoms, 192 k-points) on 16 vCPUs (AMD EPYC), summing to 39 min.", "r²SCAN DFPT permittivity and Born charges with their ground state (8 atoms, 150 k-points, 702-point k-mesh for the density and further k-points of its own for the field's response): 2.5 min on 4 vCPUs (AMD EPYC 9R45).", "phonopy, phonon spectrum and thermal properties from given force constants (8 atoms): 2 s on 4 vCPUs (AMD EPYC).", "phonopy, phonon density of states from given force constants (8 atoms): 2 s on 4 vCPUs (AMD EPYC).", "phonopy, phonon dispersion from given force constants (8 atoms): 1 s on 4 vCPUs (AMD EPYC).", "Together these used 11 vCPU-hours."]}}